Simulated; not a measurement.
{"formula": "C6H14Cl2N8Sn", "space_group": "P2_1/c", "property": "Mössbauer parameters", "of": {"nucleus": "119Sn"}, "method": {"name": "r²SCAN+rVV10", "program": "dft", "known_error": "In our tests its isomer shifts missed 27 measured ones by 0.12 mm/s on average, and its splittings were typically a quarter off, and too large for tin(II)."}, "notes": ["The parameters are for atoms at rest. Velocities are for the γ ray of 23.87 keV. The splitting has the sign of eQVzz, for the excited level's tabulated quadrupole moment Q of −132 mb (Stone, IAEA, INDC(NDS)-0833, 2021).", "The isomer shift is against CaSnO₃ or SnO₂, from the density at the nucleus by a straight line that is fitted to the measured shifts of 27 sites. How well it ranks similar crystals hasn't been tested.", "Spin–orbit coupling is left out, which can move the gradients at and beside Sn. In our tests it moved some heavy elements' by next to nothing, and Bi's in Bi₂Se₃ by over half.", "The remaining notes are on the crystal's structure and ground state.", "In a crystal of molecules, the gap in r²SCAN+rVV10 was typically 35 to 45% narrower than by G₀W₀ in our tests."], "structure": {"cell": {"a": 8.705, "b": 7.474, "c": 10.888, "beta": 112.2}, "sites": [["Sn", "2a", 0, 0, 0], ["C", "4e", 0.0222, 0.219, 0.4852], ["C", "4e", 0.2399, 0.0146, 0.8273], ["C", "4e", 0.4296, 0.6854, 0.4145], ["N", "4e", 0.2274, 0.5435, 0.437], ["N", "4e", 0.3484, 0.6697, 0.4933], ["N", "4e", 0.3656, 0.5718, 0.3096], ["N", "4e", 0.415, 0.5425, 0.2032], ["H", "4e", -0.0139, 0.1813, 0.3815], ["H", "4e", 0.058, 0.6543, 0.9717], ["H", "4e", 0.151, 0.1811, 0.54], ["H", "4e", 0.1657, 0.1171, 0.7618], ["H", "4e", 0.3808, 0.6514, 0.1412], ["H", "4e", 0.4583, 0.0341, 0.2598], ["H", "4e", 0.468, 0.2253, 0.5731], ["Cl", "4e", 0.1904, 0.0165, 0.249]], "relaxed_in": "r²SCAN+rVV10", "starting_structure": "a measured one from the Crystallography Open Database"}, "values": {"sites": {"Sn": {"isomer_shift_mm_per_s": 1.49, "quadrupole_splitting_mm_per_s": 4.52, "Vzz_1e21_V_per_m2": -54.6, "asymmetry": 0.06, "Vzz_axis": "towards a neighbouring C"}}}, "ground_state": {"method": "r²SCAN+rVV10", "program": "dft", "energy_above_hull_meV_per_atom": 267, "magnetic_order": "none"}, "notes_on_the_results": {"notes": ["By Löwdin's projections, Sn's valence shell holds 1.10 s and 1.66 p electrons, of which the p orbital along the axis of Vzz holds 0.69 electrons, and the two across it 0.48 each on average. These counts move charge from anions to cations, so they compare only between sites with like neighbours, and to about 0.03 electron. In our tests such counts followed large changes of a gradient, but not always those of about 10%. In a few test crystals an s electron was worth about +3.6 mm/s of shift, and a p electron −0.4.", "The remaining notes are on the crystal's structure and ground state.", "Its volume ends 6% smaller than in the measured structure from which it began. The calculation leaves out thermal and zero-point expansion."]}, "run_times": {"this_property": ["r²SCAN+rVV10 single point with electric field gradients (62 atoms, 72 k-points): 16 s on 16 vCPUs (AMD EPYC).", "r²SCAN+rVV10 single point (62 atoms, 72 k-points): 33 s on 16 vCPUs (AMD EPYC).", "Together these used 13 vCPU-minutes."]}}